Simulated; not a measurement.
{"formula": "Ga2Se3", "space_group": "P6_122", "property": "band gap", "method": {"name": "HSE06, without phonons or spin–orbit coupling, but for the values that name the coupling", "program": "dft", "known_error": "In our tests on 150 semiconductors to which it gave 1 to 4 eV, HSE06 missed the measured gap by 0.3 eV on average, and was up to about 1 eV too narrow in ionic ones."}, "caution": "The crystal's structure or ground state is in some doubt; see the notes after the results.", "structure": {"cell": {"a": 6.699, "c": 19.153}, "sites": [["Ga", "12c", 0.0078, 0.3139, 0.0279], ["Se", "6a", 0.6453, 0, 0], ["Se", "12c", 0.0449, 0.3512, 0.1572]], "relaxed_in": "r²SCAN+rVV10", "starting_structure": "a guess, made by putting other elements into another crystal's structure, and relaxing or resizing it with learned potentials"}, "values": {"band_gap_eV": 2.13, "gap_type": "direct", "valence_top_at": "Γ", "conduction_bottom_at": "Γ", "least_direct_gap_eV": 2.13, "band_gap_with_spin_orbit_eV": 2.1}, "measured": ["Measured on Ga2Se3 (phase not stated): band gap 1.9 eV.", "Measured on Ga2Se3 (phase not stated): band gap 2.0 eV.", "Measured on Ga2Se3 (β, Cc): band gap 1.98 eV (300 K, indirect, optical absorption).", "Measured on Ga2Se3 (α, sphalerite, F-43m): smallest direct gap 2.1 eV."], "ground_state": {"method": "r²SCAN+rVV10", "program": "dft", "energy_above_hull_meV_per_atom": 34, "band_gap_eV": 1.61, "magnetic_order": "none"}, "notes_on_the_results": {"notes": ["The gap with spin–orbit coupling is HSE06's, less the 0.03 eV that the coupling takes from the gap in r²SCAN on this structure.", "The remaining notes are on the crystal's structure and ground state.", "The crystal lies 34 meV per atom above another structure of this formula, a measured one (COD 2020137) in space group Cc."]}, "run_times": {"this_property": ["HSE06 single point with band energies (30 atoms, 18 k-points, bands at 2 k-points): 66 s on 32 vCPUs (AMD EPYC).", "r²SCAN single point (30 atoms, 32 k-points): 36 s on 4 vCPUs (AMD EPYC).", "r²SCAN single point (30 atoms, 72 k-points): 23 s on 16 vCPUs (AMD EPYC).", "r²SCAN single point with band energies (30 atoms, 32 k-points, bands at 26 k-points): 36 s on 16 vCPUs (Intel Xeon).", "r²SCAN single point with band energies (30 atoms, 32 k-points, bands at 3 k-points): 43 s on 4 vCPUs (AMD EPYC).", "r²SCAN+SOC single point with band energies (30 atoms, 32 k-points, with a search for the band edges over many further k-points): 3.3 min on 16 vCPUs (AMD EPYC).", "Together these used 1.8 vCPU-hours.", "Of these, the runs added for a study of the band edges with spin–orbit coupling (methods run: r²SCAN, r²SCAN+SOC) used 73 vCPU-minutes.", "A calculation may also rest on runs that weren't added for it."]}}